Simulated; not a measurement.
{"fragment": "Rh(C2H4)(CO)2", "formula": "RhC4H4O2", "face": "Rh(111)", "about": "Part of a network of reactions for the thermal atomic layer deposition of Rh on itself. The slab was cut from the crystal at rev-vdW-DF2's lattice (a = 3.811 Å), and is 6.6 Å thick, with its lowest 50% of atoms held. In rev-vdW-DF2's tests of this slab with Cl, CO and an adatom, a finer k-mesh than the energies' moved an energy of adsorption by up to 0.01 eV (0.6%), a wider cell (where the site was the same) by 0.04 eV (2.1%), and more held layers by 0.06 eV (3.0%), where the percentages are of those energies' mean size. The clean slab has no moment in rev-vdW-DF2, but r²SCAN+rVV10 has a magnetic state that is 3 meV an atom lower, which isn't used.", "method": "Plane-wave PAW DFT. rev-vdW-DF2 made the structures and vibrations, from starts that learned potentials proposed, and r²SCAN+rVV10, optB88-vdW and RPBE are single points on those structures. optB88-vdW is close kin to rev-vdW-DF2, so their agreement shows little, and RPBE has no dispersion, so it binds large fragments too weakly. A star marks what is adsorbed. Each fragment is alone in its cell on a clean face, where a film that grows is crowded and rough. Energies are electronic, with no zero-point energy unless they say so. The slab is Rh64, with its lowest 32 atoms held, in a cell of 1.01 nm² by 25 Å, with a dipole correction. Its k-mesh is 2×2 shifted for structures and 3×3 shifted for energies, which are extrapolated from a Gaussian smearing of 0.2 eV. Each energy had a search for lower electronic states. rev-vdW-DF2's also tested for a magnet, and the other methods have spin only where it found one. Free molecules and solids were relaxed in rev-vdW-DF2 too, in cells and meshes of their own, and each method has one cutoff for them and the slab. Atoms count as bonded within 1.22 times the sum of their covalent radii plus 0.1 Å, and hollows of different stacking aren't told apart. Wavenumbers are with the slab held still, so by the reduced mass the stretch of a bond to one of its atoms is too low, by up to about half where that atom is much the lighter.", "search": "The learned potential PET-MAD relaxed 112 starts, which were made by docking it at random sites. It then tried 96 changes to the lowest. Another learned potential relaxed 144 more starts. DFT relaxed 5 of the proposed structures.", "known_errors": ["Against 9 binding energies of H, O and small molecules on Ru, Rh and Ir, derived from measurements, the mean absolute error was 0.33 eV (29% of the mean size) in rev-vdW-DF2, 0.49 (43%) in r²SCAN+rVV10, 0.33 (29%) in optB88-vdW and 0.29 (25%) in RPBE. In rev-vdW-DF2, all of them were too strong. RPBE's error is mostly that of NH₃ and two alkanes, which it binds too weakly or not at all. In rev-vdW-DF2, 7 differences between them of over 0.2 eV (0.61 on average) were 25% off, and 100% had the right sign. So rev-vdW-DF2 missed our pass mark (0.2 eV and 25%, with differences under 50% off and 85% right in sign). Trends between faces are barely tested. No measured case had a halogen, a precursor or a large ligand, or was on Mo or a compound.", "In all 26 whole reactions that were checked against tabulated enthalpies (of metal halides, carbonyls and RuO₄), all four methods put the way from the gaseous precursor to the film too far uphill, by a mean 1.6 to 1.9 eV a molecule (47% to 57% of the mean size). Their spread doesn't show this error, and how it's shared among the steps is unknown.", "A random 75 early fragments were searched again, about three times as hard and from another seed. In rev-vdW-DF2 that found a state over 0.1 eV lower (3% of a mean formation energy) in 6 of them, by at most 0.8 eV. The larger ones among them had had about 50 to 65 starts on PET-MAD, where later ones have 112."], "first_starts_that_became_something_else_on_PET-MAD": {"Rh(CO)2* + C2H4*": 7, "Rh(C2H4)(CO)* + CO*": 4, "Rh(CH2CH)(CO)2* + H*": 1}, "formation_energy_eV": {"reaction": "Rh(solid) + 4 CH4(g) + 2 H2O(g) → Rh(C2H4)(CO)2* + 8 H2(g)", "rev-vdW-DF2": 3.44, "r²SCAN+rVV10": 3.73, "optB88-vdW": 3.28, "RPBE": 4.93, "range": "1.65 eV, 43% of their mean size (0.45 eV without RPBE)", "signs": "agree"}, "in_rev-vdW-DF2": {"bonded": "Rh to 3 Rh; C to 1 Rh; C to 3 Rh", "bonds_to_the_slab_Å": {"Rh1–Rh(s)": [2.6, 2.69, 2.73], "C8–Rh(s)": [2.03], "C10–Rh(s)": [2.02, 2.05, 2.07]}, "own_bonds_Å": {"Rh1–C2": 2.19, "Rh1–C5": 2.19, "C2–C5": 1.4, "Rh1–C8": 1.92, "C8–O9": 1.19, "Rh1–O11": 2.26, "C10–O11": 1.24}, "bader_charge_e": -0.33, "bader_charges_e": {"Rh1": 0.42, "C2": -0.1, "C5": -0.08, "C8": 0.81, "O9": -1.1, "C10": 0.58, "O11": -1.07}, "work_function_eV": {"clean": 5.43, "with_it": 5.19}, "d_band_centre_of_the_bonded_atoms_when_clean_eV": -1.77, "largest_move_of_a_slab_atom_Å": 0.14, "wavenumbers_cm-1": "47 57 79 107 118 150 159 184 214 260 342 349 382 415 418 432 450 511 618 804 927 939 953 1190 1234 1418 1480 1502 1755 3029 3038 3107 3133", "poses_and_their_eV_above_it_on_the_structures_mesh": [["Rh to 3 Rh; C to 1 Rh; C to 3 Rh", 0.0], ["Rh to 3 Rh; C to 3 Rh; C to 1 Rh", 0.09], ["Rh to 3 Rh; C to 1 Rh (×2)", 0.11], ["Rh to 3 Rh; C to 3 Rh (×2); O to 1 Rh", 0.3]], "structure_Å": "Rh1 0.00 0.00 2.21; C2 -0.52 -0.05 4.34; H3 0.21 -0.73 4.78; H4 -0.54 0.97 4.73; C5 -1.60 -0.55 3.60; H6 -2.48 0.07 3.41; H7 -1.73 -1.62 3.47; C8 -0.58 1.83 2.12; O9 -0.99 2.71 2.80; C10 1.20 -2.19 1.36; O11 1.00 -2.00 2.56; Rh(s) -0.14 1.71 0.14; Rh(s) 1.23 -0.62 0.01; Rh(s) -1.52 -0.64 0.04; Rh(s) 2.57 -2.99 0.11; Rh(s) -0.17 -3.01 0.06"}, "notes_on_the_results": {"doubts": ["It has a ligand that touches its Rh only by another atom than the usual C, which is 2.64 Å away."]}, "run_times": ["a search for a fragment's poses with the learned potential PET-MAD (75 atoms): 1,165 s on 16 vCPUs (Intel Xeon).", "relaxations with a learned potential, and not DFT (75 atoms): 32 s on one shared H100.", "rev-vdW-DF2 relaxation of a slab, 6 runs (64 to 75 atoms): 27 to 1,161 s each on 16 vCPUs (AMD EPYC, Intel Xeon).", "rev-vdW-DF2 single point on a slab, with a search for lower electronic states, 3 runs (64 to 75 atoms): 18 to 799 s each on 16 vCPUs (AMD EPYC, Intel Xeon).", "r²SCAN+rVV10 single point on a slab, with a search for lower electronic states, 2 runs (64 to 75 atoms): 101 to 210 s each on 16 vCPUs (AMD EPYC, Intel Xeon).", "optB88-vdW single point on a slab, with a search for lower electronic states, 2 runs (64 to 75 atoms): 40 to 77 s each on 16 vCPUs (AMD EPYC, Intel Xeon).", "RPBE single point on a slab, with a search for lower electronic states, 2 runs (64 to 75 atoms): 29 to 47 s each on 16 vCPUs (AMD EPYC).", "rev-vdW-DF2 force constants of an adsorbate by finite differences in the DFT code, 2 runs (75 atoms): 942 to 1,674 s each on 16 vCPUs (Intel Xeon)."]}